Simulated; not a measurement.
{"compound": "Ir(acac)3", "formula": "C15H21IrO6", "g_per_mol": 489.5, "ligands_with_charges_guessed_from_their_bond_lengths": {"acac": "CC(=O)C=C(C)[O-], bound by 2 O in the start"}, "crystal": "This packing is hypothetical. The start is the measured structure of Cr(acac)3 (at 290 K, Chrzanowski et al., 2007, doi:10.1107/S0108270107033823; COD 2016084), with its Cr replaced by Ir. A real crystal of the compound, if there is one, may pack or join in another way, which would probably make it less volatile. As it's used here, it's in P2_1/c and is made of molecules, with 4 C15H21IrO6 in a primitive cell.", "method": "Plane-wave PAW DFT in VASP 6.6.1, at 520 eV, without spin–orbit coupling. rev-vdW-DF2 relaxed the crystal, with its cell and in its starting symmetry unless a mode at Γ proved clearly unstable, and the free molecule. r²SCAN-D4, r²SCAN+rVV10 and, in all but the dearest crystals, PBE0-D4 are single points on those structures. The compound is taken to stay this crystal and to evaporate whole: melting, other crystal forms, the loss of a ligand and decomposition weren't calculated, so a value doesn't show that it can be sublimed. Each molecule is in a cube that keeps it over 9 Å from its images, with a dipole correction. The crystal's k-mesh is 2×2×1 for its energies, in a primitive cell of 7.4×13.6×16.2 Å, and repeats over at least 10.5 Å for its relaxation. PBE0's exact exchange is cut off at 7 Å in both phases. No larger or smaller molecule was tried in the vapour. Every method shares rev-vdW-DF2's harmonic vibrations. The crystal has no thermal expansion or disorder, which overstates the entropy of sublimation and the pressure. The gas is ideal, with one conformer and any mirror image. Above its melting point the real pressure is the liquid's, which is lower. The vibrations come from finite differences, of 0.007 Å in the gas and 0.015 Å in the crystal, in a cell of 344 atoms at one k-point, with Phonopy and no dipole–dipole correction. Imaginary modes count as real, and none as under 8 cm⁻¹. By our own approximation, each group that can turn has a weak further spring, so that its entropy tends to a free rotor's and doesn't grow without limit.", "known_errors": ["In a check against measurements, rev-vdW-DF2 met our marks for enthalpies and temperatures, but missed our mark for changes between like compounds. They're mostly halides, carbonyls, cyclopentadienyls and β-diketonates, with no amide or alkoxide. Some vibrations, single points and gases' shapes were redone after its first scores.", "On 69 measured crystals the enthalpy's mean error was 13% in rev-vdW-DF2, 13% in r²SCAN-D4, 19% in r²SCAN+rVV10 and 11% in PBE0-D4, with biases of +8%, +3%, +17% and +3%. Part of that is the measurements', as two of one compound differ by 13% on average, in the 39 that have several. In rev-vdW-DF2 the change between 92 like pairs was off by 14 kJ/mol (81% of its mean size), with the right sign in 40 of the 53 changes of 10 kJ/mol or more.", "On 29, the kelvins at which a measured pressure is reached were off by 8%, 12%, 8% and 12%, in that order of methods, and the pressures by a mean 1.0, 1.6, 1.0 and 1.7 powers of ten. For the 16 metal-organics, hypothetical packings included, log10 of the calculated pressure over the measured one averaged +1.2, +1.9, +0.1 and +2.4, and 9 M(acac)3's entropies of sublimation were 12 to 20% too high, which r²SCAN+rVV10's high enthalpies offset.", "Hypothetical packings were off by 24% in 25 enthalpies and 15% in 6 temperatures, in rev-vdW-DF2. The worst temperature, ZrBr4's, was off by -44%.", "A second DFT program, our DFT code, repeated 44 early crystals' static energies on the same structures. It differed by a mean 1.5% in r²SCAN+rVV10, but was always lower in rev-vdW-DF2: by 4 to 7% for compounds with carbon, and by up to 18% for halides.", "In small crystals, 680 eV (six tested) or finer grids (five) moved the static energies by 0.6% at most. Another 3 Å on the least vacuum and the mesh's least repeat (eleven) moved them by up to 0.3%, or 2% in SbI3. A larger cell for the vibrations moved six crystals' entropies by up to 1.6%, and their lowest optical modes by up to 7%, but in 39 whose first cell had forces of over 0.04 eV/Å it moved the entropy by up to 6%, and in 17 of those a low mode by 10 to 58%. ", "For a random 30 early molecules of over 35 atoms, a longer search of the gas's shapes, from another seed, gained at most 0.6 kJ/mol (0.3% of the static energy). "], "spin": {"net_unpaired_electrons": "0", "about": "No other spin of the crystal's own molecule was calculated."}, "sublimation": [{"change": "Ir(acac)3, crystal → Ir(acac)3, gas", "static_energy_kJ_per_mol": {"rev-vdW-DF2": 147.9, "r²SCAN-D4": 139.1, "r²SCAN+rVV10": 156.0, "PBE0-D4": 135.5, "range": "20.5 kJ/mol, 14% of their mean size"}, "enthalpy_at_298_K_kJ_per_mol": {"rev-vdW-DF2": 141.5, "r²SCAN-D4": 132.8, "r²SCAN+rVV10": 149.6, "PBE0-D4": 129.2, "range": "20.4 kJ/mol, 15% of their mean size"}, "entropy_at_298_K_and_1_bar_J_per_mol_K": 266, "zero_point_change_kJ_per_mol": -6.2}], "vapour_pressure_over_the_crystal": {"°C": [25, 125, 175, 225], "log10_Pa": {"r²SCAN-D4": [-4.4, 1.4, 3.3, 4.8], "r²SCAN+rVV10": [-7.3, -0.8, 1.4, 3.1], "PBE0-D4": [-3.7, 1.9, 3.8, 5.2]}, "K_at_which_it_is_133_Pa_(1_Torr)": {"rev-vdW-DF2": 443, "r²SCAN-D4": 415, "r²SCAN+rVV10": 469, "PBE0-D4": 403, "range": "66 K, 15% of their mean size"}}, "parts_of_the_first_static_energy_kJ_per_mol": {"parting_the_rigid_molecules_in_rev-vdW-DF2": 155.1, "their_relaxing_in_the_gas_in_rev-vdW-DF2": -7.3, "the_D4_term_of_r²SCAN-D4": 83.5, "the_D4_term_of_PBE0-D4": 142.3}, "in_rev-vdW-DF2": {"mean_bonds_Å": {"relaxed_crystal": {"Ir–O": 2.021}, "gas": {"Ir–O": 2.017}}, "crystal": {"density_g_per_cm3": 2.024, "short_contacts_between_molecules_Å": {"O···H": 2.29, "C···H": 2.75, "H···H": 2.2, "Ir···C": 4.34}, "lowest_optical_modes_at_Γ_cm-1": "16 18 20 21 24 25 30 33 39 43 48 54", "space_group": "P2_1/c", "hall_symbol": "-P 2ybc", "cell_Å_and_degrees": [13.562, 7.39, 16.236, 90.0, 99.194, 90.0], "fractional_sites": "Ir 0.7380 0.7687 0.4668; O 0.7552 0.0222 0.5140; O 0.8758 0.6825 0.5182; O 0.7995 0.8599 0.3695; O 0.7098 0.5157 0.4224; O 0.6034 0.8454 0.4051; O 0.6865 0.6830 0.5703; C 0.9254 0.9728 0.5785; C 0.7751 0.5760 0.2958; C 0.5144 0.7414 0.5134; C 0.8378 0.0754 0.5590; C 0.9413 0.7912 0.5585; C 0.8087 0.7558 0.3071; C 0.7302 0.4671 0.3502; C 0.5219 0.8167 0.4352; C 0.5919 0.6838 0.5754; C 0.8343 0.2650 0.5921; C 0.0413 0.7065 0.5883; C 0.8620 0.8406 0.2423; C 0.7021 0.2744 0.3276; C 0.4280 0.8679 0.3777; C 0.5682 0.6202 0.6582; H 0.9899 0.0430 0.6130; H 0.7883 0.5123 0.2377; H 0.4387 0.7283 0.5279; H 0.7912 0.3542 0.5454; H 0.9097 0.3210 0.6111; H 0.7960 0.2642 0.6473; H 0.0383 0.6288 0.6460; H 0.0998 0.8099 0.6019; H 0.0611 0.6094 0.5422; H 0.8826 0.9809 0.2597; H 0.8145 0.8382 0.1805; H 0.9302 0.7630 0.2370; H 0.7164 0.1874 0.3831; H 0.7430 0.2219 0.2795; H 0.6215 0.2656 0.3034; H 0.4457 0.9580 0.3283; H 0.3739 0.9321 0.4122; H 0.3927 0.7448 0.3483; H 0.6301 0.5394 0.6913; H 0.4985 0.5409 0.6498; H 0.5587 0.7376 0.6983"}, "gas": {"Ir(acac)3": {"search": "The learned potential OrbMol-v2 relaxed 16 shaken starts, with any groups turned, and no other isomer tried. DFT relaxed the shape that it has in the crystal's start, and the potential's lowest. They ended within 0.3 kJ/mol.", "ligand_atoms_at_bonding_distance": "Ir has 6 O", "dipole_D": 0.02, "symmetry_within_0.3_Å": {"symmetry_number": 6, "is_chiral": true}, "lowest_modes_cm-1": "33 33 43 46 46 54 54 54 55 69 69 69", "structure_Å": "Ir 0.000 0.000 0.000; O -0.777 1.458 1.156; O -1.433 -1.363 0.398; O 1.025 -0.609 1.627; O 0.799 -1.353 -1.264; O 1.535 1.252 -0.378; O -1.149 0.615 -1.539; C -2.645 0.115 1.861; C 2.183 -2.349 0.434; C 0.462 2.235 -2.294; C -1.868 1.285 1.822; C -2.415 -1.099 1.191; C 1.859 -1.592 1.572; C 1.676 -2.212 -0.870; C 1.509 2.074 -1.371; C -0.761 1.545 -2.344; C -2.291 2.493 2.616; C -3.374 -2.247 1.369; C 2.515 -1.903 2.892; C 2.160 -3.129 -1.963; C 2.753 2.916 -1.493; C -1.763 1.870 -3.421; H -3.536 0.153 2.487; H 2.918 -3.140 0.580; H 0.618 2.987 -3.067; H -1.485 2.776 3.310; H -3.212 2.313 3.184; H -2.446 3.345 1.935; H -4.207 -1.991 2.035; H -2.836 -3.116 1.780; H -3.771 -2.548 0.388; H 3.036 -1.006 3.261; H 3.230 -2.730 2.813; H 1.744 -2.159 3.635; H 1.301 -3.662 -2.400; H 2.892 -3.859 -1.597; H 2.614 -2.533 -2.769; H 3.629 2.262 -1.623; H 2.905 3.480 -0.560; H 2.697 3.616 -2.335; H -1.987 0.960 -3.999; H -1.400 2.651 -4.100; H -2.706 2.200 -2.959"}}}, "run_times": ["r²SCAN single point on a molecule, to choose its spin, in VASP (43 atoms): 79 s on 16 vCPUs (AMD EPYC).", "rev-vdW-DF2 relaxation of a crystal and its cell in VASP (172 atoms): 3,023 s on 16 vCPUs (AMD EPYC).", "rev-vdW-DF2 force constants of a crystal by finite differences in VASP, 26 runs (344 atoms): 1,866 to 3,331 s each on 32 vCPUs (AMD EPYC, Intel Xeon).", "phonons and free energies from the force constants, in Phonopy (172 atoms): 12 s on 4 vCPUs (Intel Xeon).", "single points on a crystal, up to r²SCAN+rVV10, in VASP (172 atoms): 807 s on 16 vCPUs (AMD EPYC).", "single points on a crystal, up to PBE0, in VASP (172 atoms): 6,557 s on 16 vCPUs (AMD EPYC).", "rev-vdW-DF2 single point on a molecule in its crystal's shape, in VASP (43 atoms): 169 s on 16 vCPUs (Intel Xeon).", "a search of a molecule's shapes, with the learned potential OrbMol-v2 (43 atoms): 93 s on 8 vCPUs (AMD EPYC).", "rev-vdW-DF2 relaxation of a molecule in VASP, 2 runs (43 atoms): 1,186 to 2,181 s each on 16 vCPUs (AMD EPYC).", "rev-vdW-DF2 force constants of a molecule by finite differences in VASP, 2 runs (43 atoms): 1,449 to 1,967 s each on 16 vCPUs (AMD EPYC, Intel Xeon).", "single points on a molecule, up to r²SCAN+rVV10, in VASP (43 atoms): 422 s on 16 vCPUs (AMD EPYC).", "single points on a molecule, up to PBE0, in VASP (43 atoms): 826 s on 16 vCPUs (AMD EPYC)."]}